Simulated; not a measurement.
{"formula": "CoZn15", "space_group": "P-6m2", "property": "Bader charges", "method": {"name": "r²SCAN, with Bader's analysis of the density", "program": "our DFT code", "known_error": "In our tests on over 100 crystals, our DFT code's and VASP's mean charges of an element differed by 0.01 e in the median, and by about 0.3 e at most, in perchlorates, where our DFT code's match a calculation with all the electrons."}, "notes": ["Sites are numbered by element in the order of the structure's list, and are given only where an element's atoms differ by 0.05 e or more.", "A Bader charge is not an oxidation state: in a salt it's usually smaller, and in an alloy it also counts how the atoms share the space.", "Our own script averages the atoms' charges, and gives any maximum of the density on a bond between two like atoms of a non-metal or metalloid to those atoms.", "Electrons between the atoms, as in an electride, count as an atom's unless the density has a maximum there.", "The remaining notes are on the crystal's structure and ground state.", "r²SCAN puts the magnetic metals Cr, Fe and Co too low in energy beside many of their compounds, so one that has been made can seem unstable, most of all where that element is among its competing phases.", "r²SCAN can give a metal moments that are too large, or that the real one lacks, and can choose the wrong order."], "caution": "The crystal's structure or ground state is in some doubt; see the notes after the results.", "values": {"mean_charges_e": {"Co": -0.18, "Zn": 0.01}, "charges_of_unlike_sites_e": {"Zn1": 0.0, "Zn2": 0.0, "Zn3": 0.04, "Zn4": -0.02, "Zn5": 0.02}, "mean_basin_volumes_Å3": {"Co": 13.4, "Zn": 13.7}}, "structure": {"cell": {"a": 5.44, "c": 8.536}, "sites": [["Co", "1a", 0, 0, 0], ["Zn", "1b", 0, 0, 0.5], ["Zn", "2h", "1/3", "2/3", 0.2553], ["Zn", "3j", 0.4977, 0.5023, 0], ["Zn", "3k", 0.5022, 0.4978, 0.5], ["Zn", "6n", 0.8364, 0.1636, 0.2432]], "relaxed_in": "r²SCAN", "starting_structure": "a calculated one from the Alexandria database"}, "ground_state": {"method": "r²SCAN", "program": "our DFT code", "energy_above_hull_meV_per_atom": 35, "magnetic_order": "ferromagnetic", "kind_of_order_is_decided_in_this_method": false}, "notes_on_the_results": {"notes": ["The remaining notes are on the crystal's structure and ground state.", "The magnetic order is undecided, since the lowest states are too close to rank with confidence."]}, "run_times": {"this_property": ["Our DFT code, r²SCAN single point with Bader charges (16 atoms, 1,152 k-points, spin-polarised): 1.7 min on 16 vCPUs (AMD EPYC)."]}}